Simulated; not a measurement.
{"material": "rutile TiO₂ with 2 In for Ti and 2 interstitial Li in 8 formula units, in the lowest arrangement found, stress-free", "wanted": "its energy against competing phases", "series": ["rutile TiO₂ with 2 M for Ti and 2 interstitial Li in 8 formula units, in the lowest arrangement found, stress-free: M changes", "rutile TiO₂ with 2 In for Ti in 8 formula units, made neutral, in the lowest arrangement found, stress-free: what makes it neutral changes", "rutile TiO₂ with n times 1 In for Ti and 1 interstitial Li, in the lowest arrangement found, stress-free: the share changes"], "method": "Plane-wave PAW DFT in VASP 6.6.1 (a patched build, r10), at 0 K and without spin, in a neutral periodic cell, Ti₆In₂Li₂O₁₆. It has a cutoff of 600 eV, mostly the GW potentials, a correction for Pulay stress, and 16 k-points, moved a quarter of a step off Γ. The learned potential PET-MAD relaxed all 82 distinct arrangements of the added and missing atoms. It then searched for distortions from 222 shaken starts, and PBEsol relaxed its lowest minimum. The arrangements had two searches, of which the second and longer favoured symmetric ones, and replaced the first only if PBEsol put it 3 meV per formula unit lower. As the cell repeats, its added In and Li atoms form an endless network of sites under 4.7 Å apart. Each functional relaxed the atoms and the lattice itself, and went on downhill wherever a vibration at Γ was unstable, alone or with a strain, whose stiffness was taken from the learned potential. So only distortions with this cell's period were tried. Each other phase has its own search and relaxations, in a cell and on a k-mesh of its own. HSE06's energies are for the r²SCAN+rVV10 structures, as PBEsol's on a fine k-mesh plus the hybrid's change from it on a coarse one.", "definitions": "A formula unit is that of the undoped host, TiO₂, with its share of any added or missing atoms. Energies have no zero-point or thermal part, and no surfaces. A cell's framework is the bonds of the cations on Ti's sites, up to 1.3 times each one's mean length. The cell counts as its phase while it keeps most of the ideal framework's bonds, gains few others, and keeps roughly its shape, so it may be tilted, distorted, or rebuilt around a dopant. Coordinations are Hoppe's effective ones.", "known_errors": ["Against measurements, where the first method is judged by marks that were set beforehand.", "The enthalpy from undoped rutile to anatase, brookite and α-PbO₂-type TiO₂, in r²SCAN+rVV10, PBEsol, the LDA and HSE06: 3 changes are off by 169%, 287%, 240% and 305% of their mean size (mark 50%); the sign is right in 0, 0, 0 and 0 of 3 (mark 100%). That misses.", "Every method here puts undoped anatase, brookite and α-PbO₂-type TiO₂ below rutile, though all three are measured to lie above it.", "In four cases, finer k-meshes moved these energies by up to 1.5 meV per formula unit (6% of that difference), and HSE06's by up to 4 meV (1% of that one).", "A doped cell is one arrangement, and not an average over them. So the arrangement, and the cell's shape, can decide the sign of a change, and of a trend with the share.", "The learned potential slightly favours polar forms. Of the first 135 cells that were searched again from another seed, two ended lower, by 1 and 4 meV per formula unit. "], "the anatase phase's energy over the rutile one's, in meV per formula unit": {"r²SCAN+rVV10": 68.3, "PBEsol": 22.3, "LDA": 41.9, "HSE06": 6.5, "methods_agree_on_the_sign": "yes"}, "changes": {"from": "rutile TiO₂, stress-free", "the anatase phase's energy over the rutile one's, in meV per formula unit": {"r²SCAN+rVV10": 72.6, "PBEsol": 85.1, "LDA": 76.5, "HSE06": 97.8, "methods_agree_on_the_sign": "yes"}}, "each_phase_in_r²SCAN+rVV10": {"rutile": {"space_group": "C2", "a_b_c_A": [4.843, 4.779, 3.007], "volume_per_formula_unit_A3": 34.74, "mean_bond_A_and_coordination": {"Ti": [1.936, 5.4], "In": [2.159, 5.9], "Li": [1.892, 4.2]}, "framework's_bonds": {"ideal": 48, "lost": 2, "new": 0}, "largest_shift_from_an_ideal_site_A": 0.73, "HSE06_gap_eV": 4.09}, "anatase": {"space_group": "P1", "a_b_c_A": [3.896, 3.944, 9.666], "volume_per_formula_unit_A3": 37.13, "mean_bond_A_and_coordination": {"Ti": [1.943, 5.5], "In": [2.135, 5.9], "Li": [1.963, 4.5]}, "framework's_bonds": {"ideal": 48, "lost": 0, "new": 0}, "largest_shift_from_an_ideal_site_A": 0.45, "HSE06_gap_eV": 3.78}}, "run_times": ["a search with the learned potential PET-MAD, 2 runs (26 atoms): 164 to 192 s each on 16 vCPUs (AMD EPYC).", "a search with the learned potential PET-MAD, 2 runs (26 atoms): 175 to 251 s each on 32 vCPUs (AMD EPYC, Intel Xeon).", "PBEsol relaxation in VASP, 10 runs (26 atoms): 109 to 898 s each on 16 vCPUs (AMD EPYC, Intel Xeon).", "PBEsol forces on displaced atoms in VASP, 20 runs (26 atoms): 781 to 1,606 s each on 16 vCPUs (AMD EPYC, Intel Xeon).", "r²SCAN+rVV10 relaxation in VASP, 3 runs (26 atoms): 892 to 1,531 s each on 16 vCPUs (AMD EPYC).", "PBEsol permittivity and Born charges by perturbation theory in VASP, 3 runs (26 atoms): 995 to 2,307 s each on 16 vCPUs (AMD EPYC).", "r²SCAN+rVV10 forces on displaced atoms in VASP, 12 runs (26 atoms): 696 to 1,409 s each on 16 vCPUs (AMD EPYC, Intel Xeon).", "r²SCAN+rVV10 relaxation under constant forces in VASP, 4 runs (26 atoms): 902 to 2,008 s each on 16 vCPUs (AMD EPYC).", "r²SCAN+rVV10 levels on a fine mesh in VASP (26 atoms): 574 s on 16 vCPUs (AMD EPYC).", "PBEsol relaxation under constant forces in VASP, 2 runs (26 atoms): 359 to 688 s each on 16 vCPUs (AMD EPYC).", "PBEsol levels on a fine mesh in VASP, 3 runs (26 atoms): 206 to 418 s each on 16 vCPUs (AMD EPYC, Intel Xeon).", "LDA relaxation in VASP, 2 runs (26 atoms): 271 to 397 s each on 16 vCPUs (AMD EPYC).", "LDA forces on displaced atoms in VASP, 6 runs (26 atoms): 197 to 684 s each on 16 vCPUs (AMD EPYC, Intel Xeon).", "LDA permittivity and Born charges by perturbation theory in VASP (26 atoms): 1,486 s on 16 vCPUs (AMD EPYC).", "LDA relaxation under constant forces in VASP, 2 runs (26 atoms): 358 to 395 s each on 16 vCPUs (AMD EPYC).", "LDA levels on a fine mesh in VASP (26 atoms): 377 s on 16 vCPUs (AMD EPYC).", "HSE06 single point in VASP, 2 runs (26 atoms): 702 to 1,004 s each on 32 vCPUs (AMD EPYC).", "dielectric-dependent hybrid single point in VASP (26 atoms): 759 s on 32 vCPUs (AMD EPYC)."]}